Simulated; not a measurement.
{"formula": "Sb2(SO4)3", "space_group": "R-3c", "property": "effective masses", "method": {"name": "r²SCAN without spin–orbit coupling or phonons, as the bare bands' conductivity masses, averaged over each edge's carriers at 300 K", "program": "The DFT code and BoltzTraP2 26.3.1", "known_error": "In our tests against HSE06 with spin–orbit coupling, r²SCAN's mean masses were 8% off for the electrons of 12 semiconductors and 13% off for the holes of nine, which were mostly too light."}, "notes": ["A carrier's mass is the harmonic mean over directions.", "The distance to the next band is the least at one k-point, among the states within 0.1 eV of the edge.", "Spin–orbit coupling on its heavy atoms can change the masses markedly.", "Coordinates of k are in the reciprocal axes of the conventional cell.", "The remaining notes are on the crystal's structure and ground state.", "The gap in r²SCAN is typically 20 to 30% too narrow, by our tests.", "With spin–orbit coupling a gap in r²SCAN is usually too narrow, so it needn't be nearer the real one than the gap without."], "caution": "The crystal's structure or ground state is in some doubt; see the notes after the results.", "structure": {"cell": {"a": 9.269, "c": 20.336}, "sites": [["Sb", "12c", 0, 0, 0.1477], ["S", "18e", 0.3459, 0, 0.25], ["O", "36f", -0.0008, 0.2627, 0.3104], ["O", "36f", -0.0364, 0.1468, 0.9185]], "relaxed_in": "r²SCAN", "starting_structure": "a calculated one from the Materials Project"}, "values": {"electron_mass_mₑ": 1.5, "electron_masses_by_direction_mₑ": {"in the ab plane": 1.4, "along c": 1.5}, "electron_density_of_states_mass_mₑ": 5.6, "effective_density_of_conduction_states_at_300_K_per_cm3": 3.3e+20, "conduction_bottom_at": "near k = (0.34, 0.34, 0)", "distance_to_the_next_conduction_band_eV": 0.0, "hole_mass_mₑ": 1.2, "hole_masses_by_direction_mₑ": {"in the ab plane": 1.1, "along c": 1.5}, "hole_density_of_states_mass_mₑ": 1.2, "effective_density_of_valence_states_at_300_K_per_cm3": 3.3e+19, "valence_top_at": "Γ", "distance_to_the_next_valence_band_eV": 0.67}, "ground_state": {"method": "r²SCAN", "program": "dft", "energy_above_hull_meV_per_atom": 18, "magnetic_order": "none"}, "notes_on_the_results": {"notes": ["The remaining notes are on the crystal's structure and ground state.", "The crystal's relaxation moved far from the starting structure.", "The crystal lies 18 meV per atom above another structure of this formula, one from OQMD in space group P2_1/c."]}, "run_times": {"this_property": ["r²SCAN single point with band energies, 6 runs (34 atoms, 3×3×3 k-mesh): from 18 s (bands at 110 k-points) to 87 s (bands at 320 k-points) on 16 vCPUs, summing to 4.5 min.", "r²SCAN single point with band energies (34 atoms, 3×3×3 k-mesh, bands at 1 k-point): 19 s on 4 vCPUs (Intel Xeon).", "BoltzTraP2, band interpolation and Boltzmann transport (34 atoms, 7 bands, 483 irreducible k-points): 8 s on 4 vCPUs (AMD EPYC).", "Together these used 73 vCPU-minutes."]}}